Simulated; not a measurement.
{"formula": "CdGa4Sb4S", "space_group": "R3m", "property": "surface energy and band edges", "of": {"face": "(0 1 -1 2)", "terminations": ["Sb, with Cd at 0.39 Å beneath it as cut", "Ga, with S at 0.32 Å beneath it as cut"]}, "method": {"name": "r²SCAN+rVV10 on a slab", "program": "dft"}, "notes": ["The cut breaks 5.3 Ga–Sb (2.63 Å) and 2.6 Cd–S (2.63 Å) bonds per nm², for the two new faces together.", "The slab's two sides differ, so its energy and stress are their means, and any pair of numbers is in the order of the terminations.", "The slab is bare and stoichiometric. A learned potential (PET-OMat) chose its cut.", "The values leave out spin–orbit coupling.", "The remaining notes are on the crystal's structure and ground state.", "The ground state's two gaps alone don't show whether spin–orbit coupling has inverted the bands.", "With spin–orbit coupling a gap in r²SCAN+rVV10 is usually too narrow, unless the bands are inverted, so it needn't be nearer the real one than the gap without."], "caution": "Some of these results are doubtful; see the notes after them.", "structure": {"cell": {"a": 4.289, "c": 52.38}, "sites": [["Cd", "3a", 0, 0, 0], ["Ga", "3a", 0, 0, 0.1961], ["Ga", "3a", 0, 0, 0.3946], ["Ga", "3a", 0, 0, 0.5969], ["Ga", "3a", 0, 0, 0.7952], ["Sb", "3a", 0, 0, 0.1455], ["Sb", "3a", 0, 0, 0.5463], ["Sb", "3a", 0, 0, 0.7446], ["Sb", "3a", 0, 0, 0.9471], ["S", "3a", 0, 0, 0.3504]], "relaxed_in": "r²SCAN+rVV10", "starting_structure": "a calculated one, made by putting other elements into a structure from the Materials Project or the Crystallography Open Database and relaxing it with the learned potential PET-OMat", "slab": {"atoms": 50, "thickness_A": 18.4, "surface_cell": {"a": 4.29, "b": 17.63, "gamma": 90.0}}}, "values": {"mean_surface_energy_J_per_m2": null, "ionisation_energy_eV": null, "electron_affinity_eV": null}, "ground_state": {"method": "r²SCAN+rVV10", "program": "dft", "energy_above_hull_meV_per_atom": 8, "magnetic_order": "none"}, "notes_on_the_results": {"notes": ["As cut, the slab seems to have an electric field inside, from a polar cut or from charge that passes between its sides, and it wasn't relaxed. Another termination of this face needn't have one. Such a field tilts a slab's levels, and makes its energy depend on its thickness. So its figures are unreliable, and none is given as a value.", "The remaining notes are on the crystal's structure and ground state.", "In r²SCAN+rVV10, a gap as narrow as this crystal's is often half the real one, or less."], "on_the_method": {"known_error": "None applies, since it gives no value."}}, "run_times": {"this_property": ["The learned potential PET-OMat, first guess at the structure, which DFT may not use (10 atoms): 7 s on 4 vCPUs (Intel Xeon).", "The learned potential PET-OMat, screening and relaxations of candidate slabs, 5 runs (at most 128 atoms): from 20 s (1 face) to 6.9 min (14 faces) on 16 vCPUs (AMD EPYC), summing to 12 min.", "r²SCAN+rVV10 relaxation in a fixed cell, 6 runs (cell with vacuum): from 77 s (50 atoms, 6 k-points, 4 steps) to 8.1 min (100 atoms, 9 k-points, 4 steps) on 16 vCPUs (AMD EPYC), summing to 21 min.", "r²SCAN+rVV10 relaxation in a fixed cell (160 atoms, 9 k-points, cell with vacuum, 6 steps): 12 min on 32 vCPUs (AMD EPYC).", "r²SCAN+rVV10 single point, 32 runs: from 10 s (10 atoms, 112 k-points) to 20 min (100 atoms, 28 k-points, cell with vacuum) on 16 vCPUs, summing to 1.9 h.", "r²SCAN+rVV10 single point, 3 runs (10 atoms): from 57 s (98 k-points) to 1.9 min (140 k-points) on 4 vCPUs (Intel Xeon), summing to 4.0 min.", "r²SCAN+rVV10 single point, 2 runs (160 atoms, 13 k-points, cell with vacuum): 8.6 to 11 min each on 32 vCPUs (AMD EPYC).", "r²SCAN+rVV10 single point with band energies, 2 runs (80 atoms, cell with vacuum): 4.1 min (7 k-points, bands at 15 k-points) and 4.8 min (8 k-points, bands at 17 k-points) on 16 vCPUs (AMD EPYC).", "r²SCAN+rVV10 single point with band energies, 2 runs (10 atoms, bands at 1 k-point): 23 s (64 k-points) and 28 s (100 k-points) on 4 vCPUs (Intel Xeon).", "r²SCAN+rVV10 single point with band energies (160 atoms, 13 k-points, bands at 15 k-points, cell with vacuum): 19 min on 32 vCPUs (AMD EPYC).", "HSE06 single point with band energies (10 atoms, 64 k-points, bands at 2 k-points): 46 s on 16 vCPUs (AMD EPYC).", "HSE06 single point (50 atoms, 3 k-points, cell with vacuum): 26 min on 16 vCPUs (AMD EPYC).", "HSE06 single point (50 atoms, 4 k-points, cell with vacuum): 35 min on 32 vCPUs (AMD EPYC).", "Together these used 94 vCPU-hours.", "These runs were for 10 cuts of its faces together."]}}